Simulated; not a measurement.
{"title": "GeCl₄(g) → GeCl₃* + Cl*, at neighbouring atoms of two dimers in one row (bare Si and bare Si) on otherwise H-covered Si(001)-2×1", "sort": "dissociative adsorption", "process": "epitaxy on Si from the vapour, or its doping, pretreatment or contamination", "equation": "GeCl₄(g) → GeCl₃* + Cl*", "surface": "H-covered Si(001)-2×1: rows of dimers, eight to a cell. Each dangling bond bears H, except at the reacting site. The site is neighbouring atoms of two dimers in one row (Si and Si), which are bare. What it costs to uncover a site isn't counted. In the equation, * marks a group on the surface.", "molecules": ["germanium tetrachloride"], "series": [{"series": "dissociative adsorption, as the site changes (reaction: GeCl₄(g) → GeCl₃* + Cl*; crystal: Si; face: (001)-2×1; cover of the other sites: H)", "what_changes": "the site", "here": "at neighbouring atoms of two dimers in one row (bare Si and bare Si)"}, {"series": "dissociative adsorption, as the reaction changes (crystal: Si; face: (001)-2×1; cover of the other sites: H; at neighbouring atoms of two dimers in one row (bare Si and bare Si))", "what_changes": "the reaction", "here": "GeCl₄(g) → GeCl₃* + Cl*"}, {"series": "dissociative adsorption, as the site's atoms change (reaction: GeCl₄(g) → GeCl₃* + Cl*; crystal: Si; face: (001)-2×1; cover of the other sites: H; site: neighbouring atoms of two dimers in one row)", "what_changes": "the site's atoms", "here": "at neighbouring atoms of two dimers in one row (bare Si and bare Si)"}], "method": {"slab": "The slab has 7 atomic layers, and was built at the bulk's r²SCAN+rVV10 lattice constants. Its lowest two layers are held, as is the underside's ending of H. The top's reconstruction and cover were chosen, and weren't tested against others. For this record DFT relaxed all but the 64 held atoms of the slab's 158 (Si₁₁₂H₄₆), in a periodic cell of 15.37 by 15.37 Å at 90° (2.36 nm²) that is 27.5 Å high.", "dft": "Plane-wave PAW DFT in our DFT code, with a cutoff of 510 eV (around which the plane waves fade out), the single k-point (0.25, 0.25), Gaussian smearing of 0.02 eV and a dipole correction. Each gas is one molecule in a box, at the same cutoff. Structures were converged on r²SCAN+rVV10's own forces, to 0.03 eV/Å unless a doubt says otherwise, by our optimiser, in which a learned potential only chooses the next point. Each energy is then a single point with a search for lower electronic states, magnetic ones included. The values in HSE06-D3(BJ), rev-vdW-DF2 and RPBE are such single points on r²SCAN+rVV10's structures, and not those methods' own minima or saddles. RPBE has no dispersion term, so can put a state that dispersion binds, as it does a large adsorbed molecule, far too high.", "search": "Paths were searched with the potential PET-MAD (PET-MAD-S 1.6, learned from r²SCAN without spin), with D3(BJ) added. From 2 choices of reacting atoms it relaxed 96 poses with the bonds half made, tried to climb from 2 of them to saddles, and drove the bonds from 10 other starts, and found 9 paths, repeats included. 2 of the lowest paths were then tried in DFT. The record gives one that runs downhill from the gas if there is one, and otherwise the lowest, preferring those without side reactions. Each saddle has a negative curvature in DFT, and was followed down on both sides. A lower path, or another reaction altogether, may exist. Any barrier between the gas and the path's start wasn't searched for in DFT.", "zero_point_terms": "They are harmonic, from the vibrations of 14 atoms at and around the reacting bonds, with all the others held. Each is for r²SCAN+rVV10's own states, and needn't suit a method whose value is between others."}, "known_errors": ["This sort of step missed our check against measurements. Against 3 measured activation energies of hydrides' and HCl's sticking on Si(001) and Ge(001), with zero-point terms added and the lowest of our mechanisms for each, r²SCAN+rVV10 was off by 0.33 eV on average (98% of their mean size), and too low in each. On the same structures the error was 0.26 eV (77%) in HSE06-D3(BJ), 0.21 eV (62%) in rev-vdW-DF2, 0.19 eV (57%) in RPBE. An apparent activation energy of sticking is only a rough measure of the saddle's energy from the gas.", "In 94 random steps of this kind, a second search with two to four times the tries found a path more than 0.1 eV lower, or one with no barrier, in 6, where barriers averaged 1.0 eV. Six slower ones hadn't ended, and neither search can find a mechanism that wasn't among its routes.", "On our structures, mostly of non-metals, VASP's single points repeated 133 of r²SCAN+rVV10's barriers to 0.008 eV on average (1% of their mean size), and 159 reaction energies to 0.012 eV (1%). A finer k-mesh moved such values by under 0.01 eV on average (under 1%), and by 0.17 eV at most.", "Energies are electronic ones, extrapolated to no smearing, with no zero-point, thermal or entropy terms and no spin–orbit coupling. They hold for this slab and coverage, and the slab's size wasn't varied for this case."], "doubts": ["Some of these results are doubtful; see the notes after them."], "reacting_bonds": {"site_and_mechanism": "GeCl₃ goes to a surface Si atom and Cl to the other", "bonds_to_form": ["Ge159–Si15", "Cl160–Si11"], "bonds_to_break": ["Ge159–Cl160"]}, "outcome": "One saddle was found on the path.", "values": [{"quantity": "barrier", "definition": "The energy of the saddle less that of the path's start.", "eV": {"r²SCAN+rVV10": 0.17, "HSE06-D3(BJ)": 0.2, "rev-vdW-DF2": 0.06, "RPBE": 0.43}, "agreement": "The slab's 3 methods with dispersion span 0.14 eV, or 82% of r²SCAN+rVV10's value.", "zero_point_term_to_add_eV": {"r²SCAN+rVV10": -0.01}}, {"quantity": "saddle's energy from the gas", "definition": "The energy of the saddle less that of the reactants apart. It's negative where the saddle lies below the gas's level.", "eV": {"r²SCAN+rVV10": -0.2, "HSE06-D3(BJ)": -0.33, "rev-vdW-DF2": -0.33, "RPBE": 0.65}, "agreement": "The slab's 3 methods with dispersion agree on the sign, and span 0.13 eV, or 65% of r²SCAN+rVV10's value. RPBE, without dispersion, has the opposite sign to r²SCAN+rVV10.", "zero_point_term_to_add_eV": {"r²SCAN+rVV10": 0.0}}, {"quantity": "reverse barrier", "definition": "The energy of the saddle less that of the path's end.", "eV": {"r²SCAN+rVV10": 3.09, "HSE06-D3(BJ)": 3.2, "rev-vdW-DF2": 3.0, "RPBE": 3.08}, "agreement": "The slab's 3 methods with dispersion span 0.20 eV, or 6% of r²SCAN+rVV10's value.", "zero_point_term_to_add_eV": {"r²SCAN+rVV10": -0.03}}, {"quantity": "largest rise", "definition": "Each method's own largest rise from one state to a later one, between the reactants and the products, among the states that it calculated. In r²SCAN+rVV10 it's from the path's start to the saddle.", "eV": {"r²SCAN+rVV10": 0.17, "HSE06-D3(BJ)": 0.2, "rev-vdW-DF2": 0.06, "RPBE": 0.65}, "agreement": "The slab's 3 methods with dispersion span 0.14 eV, or 82% of r²SCAN+rVV10's value.", "zero_point_term_to_add_eV": {"r²SCAN+rVV10": -0.01}}, {"quantity": "adsorption energy", "definition": "The energy of the path's start less that of the reactants apart. It's negative where the gas binds, before it reacts. Only places near the reacting sites were searched.", "eV": {"r²SCAN+rVV10": -0.37, "HSE06-D3(BJ)": -0.53, "rev-vdW-DF2": -0.38, "RPBE": 0.22}, "agreement": "The slab's 3 methods with dispersion agree on the sign, and span 0.16 eV, or 43% of r²SCAN+rVV10's value. RPBE, without dispersion, has the opposite sign to r²SCAN+rVV10.", "zero_point_term_to_add_eV": {"r²SCAN+rVV10": 0.01}}, {"quantity": "reaction energy", "definition": "The energy of the path's end less that of the reactants apart. It's negative where the step releases energy. The product is the minimum in which this path ends, and may not be the lowest.", "eV": {"r²SCAN+rVV10": -3.29, "HSE06-D3(BJ)": -3.54, "rev-vdW-DF2": -3.33, "RPBE": -2.43}, "agreement": "The slab's 3 methods with dispersion agree on the sign, and span 0.25 eV, or 8% of r²SCAN+rVV10's value. RPBE, without dispersion, has the same sign as r²SCAN+rVV10.", "zero_point_term_to_add_eV": {"r²SCAN+rVV10": 0.03}}], "rate_constants": {"about": "log₁₀ of rates in s⁻¹ over one saddle at one site, by harmonic transition-state theory. Each takes its method's energies, and r²SCAN+rVV10's quantum vibrations of the atoms that the zero-point terms cover, with those under 50 cm⁻¹ raised to that. The spread is that of the methods with dispersion. It isn't the whole error, since tunnelling, other paths, anharmonic motion and the other atoms' entropy are left out. None is given where a barrier is too low for the theory, or from a molecule that the method binds by under 3kT. They haven't been checked against measurements, and aren't rates of growth or etching.", "tables": [{"of": "From the gas over the saddle. It's for a free site and an ideal gas at 1 Torr, and holds while adsorbed molecules mostly desorb again. None is given where they would mostly fill the site.", "rates": [{"celsius": 400, "log10_per_second": {"r²SCAN+rVV10": 2.6, "HSE06-D3(BJ)": 3.7, "rev-vdW-DF2": 3.6, "RPBE": -3.7}, "spread_in_decades": 1.1}, {"celsius": 600, "log10_per_second": {"r²SCAN+rVV10": 2.5, "HSE06-D3(BJ)": 3.3, "rev-vdW-DF2": 3.3, "RPBE": -2.4}, "spread_in_decades": 0.8}, {"celsius": 800, "log10_per_second": {"r²SCAN+rVV10": 2.5, "HSE06-D3(BJ)": 3.1, "rev-vdW-DF2": 3.1, "RPBE": -1.5}, "spread_in_decades": 0.6}, {"celsius": 1000, "log10_per_second": {"r²SCAN+rVV10": 2.5, "HSE06-D3(BJ)": 3.0, "rev-vdW-DF2": 3.0, "RPBE": -0.9}, "spread_in_decades": 0.5}]}, {"of": "From the path's start over the saddle. The molecule can desorb instead, so this doesn't rank gases by how readily they react.", "rates": [{"celsius": 400, "log10_per_second": {"r²SCAN+rVV10": 11.2, "HSE06-D3(BJ)": 11.0, "rev-vdW-DF2": 12.0, "RPBE": null}, "spread_in_decades": 1.0}, {"celsius": 600, "log10_per_second": {"r²SCAN+rVV10": 11.5, "HSE06-D3(BJ)": 11.3, "rev-vdW-DF2": 12.1, "RPBE": null}, "spread_in_decades": 0.8}, {"celsius": 800, "log10_per_second": {"r²SCAN+rVV10": 11.7, "HSE06-D3(BJ)": 11.5, "rev-vdW-DF2": 12.2, "RPBE": null}, "spread_in_decades": 0.7}, {"celsius": 1000, "log10_per_second": {"r²SCAN+rVV10": 11.8, "HSE06-D3(BJ)": 11.7, "rev-vdW-DF2": 12.2, "RPBE": null}, "spread_in_decades": 0.5}]}, {"of": "Backwards from the path's end over the saddle.", "rates": [{"celsius": 400, "log10_per_second": {"r²SCAN+rVV10": -10.1, "HSE06-D3(BJ)": -10.9, "rev-vdW-DF2": -9.4, "RPBE": -10.0}, "spread_in_decades": 1.5}, {"celsius": 600, "log10_per_second": {"r²SCAN+rVV10": -4.8, "HSE06-D3(BJ)": -5.5, "rev-vdW-DF2": -4.3, "RPBE": -4.8}, "spread_in_decades": 1.2}, {"celsius": 800, "log10_per_second": {"r²SCAN+rVV10": -1.5, "HSE06-D3(BJ)": -2.0, "rev-vdW-DF2": -1.1, "RPBE": -1.4}, "spread_in_decades": 0.9}, {"celsius": 1000, "log10_per_second": {"r²SCAN+rVV10": 0.8, "HSE06-D3(BJ)": 0.3, "rev-vdW-DF2": 1.1, "RPBE": 0.8}, "spread_in_decades": 0.8}]}]}, "notes": ["In the potential, 6 of the 9 paths that were found reached the product with no saddle.", "HSE06-D3(BJ)'s values are less sure, since the program warned of the saddle (dispersion reference change)."], "states": {"about": "All of these are r²SCAN+rVV10's, unless a key names another method. An atom's number is its place in the cell, and a bonded neighbour is any atom within about 1.3 times the sum of the covalent radii, which at a saddle can be a mere contact. Energies count from the surface before the step, with any arriving gas far away. An imaginary wavenumber is from DFT's curvature along a direction that the optimiser's model gave, so its size is a lower limit. Stiff vibrations are the harmonic ones above 1300 cm⁻¹, of the atoms around the reacting bonds alone. Bader's charges are left out where their basins were doubtful, and on a slab with covalent bonds between like atoms, where their signs can mislead. Löwdin's are on another scale, and are too positive by the electrons that their orbitals miss, as their mean shows. Atoms' moments are Hirshfeld's. A slab's gap and edges are those of the whole thin slab at its k-points, surface states and underside included, so they aren't the material's own. Those points omit Γ, so they can overstate even the slab's gap, and serve only to compare states. Where a molecule has no bound empty level, its LUMO is a state of its box. The dipole is the whole cell's, and is positive where its positive end is on top.", "in_order": [{"state": "the surface before the step", "is": "a minimum", "stiff_vibrations_per_cm": [2157, 2160], "bonded_neighbours_Å": {"Si11": "Si27 2.34, Si23 2.34, Si12 2.40", "Si15": "Si31 2.34, Si27 2.34, Si16 2.40"}, "loewdin_charges_e": {"Si11": 0.03, "Si15": 0.02, "mean of all atoms": 0.04}, "moments_muB": {"cell": 0.0, "Si15": -0.57, "Si11": 0.57}, "gap_eV": {"r²SCAN+rVV10": 1.24, "HSE06-D3(BJ)": 1.55}, "band_edges_from_the_vacuum_eV": {"r²SCAN+rVV10": {"highest_filled": -5.13, "lowest_empty": -3.89}, "HSE06-D3(BJ)": {"highest_filled": -5.3, "lowest_empty": -3.74}}, "dipole_e_Å": 0.19}, {"state": "the arriving gas", "is": "a molecule of GeCl₄", "lengths_Å": {"Ge159–Cl160": 2.11}, "bonded_neighbours_Å": {"Ge159": "Cl160 2.11, Cl161 2.11, Cl162 2.11, Cl163 2.11", "Cl160": "Ge159 2.11"}, "loewdin_charges_e": {"Ge159": 1.06, "Cl160": -0.19, "mean of all atoms": 0.06}, "homo_lumo_gap_eV": {"r²SCAN+rVV10": 5.29, "HSE06-D3(BJ)": 6.33}}, {"state": "the path's start", "is": "a minimum", "energy_eV": -0.37, "lengths_Å": {"Ge159–Si15": 3.89, "Cl160–Si11": 3.75, "Ge159–Cl160": 2.12}, "stiff_vibrations_per_cm": [2153, 2165], "bonded_neighbours_Å": {"Si11": "Si27 2.34, Si23 2.34, Si12 2.40", "Si15": "Si27 2.34, Si31 2.34, Si16 2.40", "Ge159": "Cl161 2.12, Cl163 2.12, Cl162 2.12, Cl160 2.12", "Cl160": "Ge159 2.12"}, "loewdin_charges_e": {"Si11": 0.02, "Si15": 0.01, "Ge159": 1.04, "Cl160": -0.18, "mean of all atoms": 0.04}, "moments_muB": {"cell": 0.0, "Si11": 0.55, "Si15": -0.51}, "gap_eV": {"r²SCAN+rVV10": 1.2, "HSE06-D3(BJ)": 1.53}, "dipole_e_Å": 0.21}, {"state": "the saddle", "is": "a saddle", "energy_eV": -0.2, "lengths_Å": {"Ge159–Si15": 2.96, "Cl160–Si11": 3.48, "Ge159–Cl160": 2.17}, "angles_deg": {"Cl160–Ge159–Si15": 83, "Ge159–Cl160–Si11": 113}, "imaginary_wavenumber_per_cm": 66, "stiff_vibrations_per_cm": [2164, 2187], "bonded_neighbours_Å": {"Si11": "Si27 2.33, Si23 2.34, Si12 2.39", "Si15": "Si27 2.34, Si31 2.35, Si16 2.40, Ge159 2.96", "Ge159": "Cl161 2.16, Cl162 2.17, Cl160 2.17, Cl163 2.18, Si15 2.96", "Cl160": "Ge159 2.17"}, "loewdin_charges_e": {"Si11": 0.06, "Si15": 0.06, "Ge159": 0.93, "Cl160": -0.2, "mean of all atoms": 0.04}, "moments_muB": {"cell": 0.0, "Si11": 0.52, "Si15": -0.29}, "gap_eV": {"r²SCAN+rVV10": 0.64, "HSE06-D3(BJ)": 0.91}, "dipole_e_Å": -0.29}, {"state": "the path's end", "is": "a minimum", "energy_eV": -3.29, "lengths_Å": {"Ge159–Si15": 2.39, "Cl160–Si11": 2.08, "Ge159–Cl160": 4.01}, "stiff_vibrations_per_cm": [2174, 2182], "bonded_neighbours_Å": {"Si11": "Cl160 2.08, Si23 2.34, Si27 2.35, Si12 2.42", "Si15": "Si27 2.36, Si31 2.36, Si16 2.40, Ge159 2.39", "Ge159": "Cl163 2.15, Cl162 2.16, Cl161 2.16, Si15 2.39", "Cl160": "Si11 2.08"}, "loewdin_charges_e": {"Si11": 0.37, "Si15": 0.03, "Ge159": 0.78, "Cl160": -0.22, "mean of all atoms": 0.04}, "gap_eV": {"r²SCAN+rVV10": 1.95, "HSE06-D3(BJ)": 2.41}, "dipole_e_Å": -0.38}]}, "structures": {"about": "Positions in Å of the reacting groups and the atoms that hold them, with the vacuum along +z. The slab is periodic in its plane, so two bonded atoms may be printed a cell apart. The minima and saddles are r²SCAN+rVV10's.", "the path's start": "Si11 8.42 7.68 14.94; Si12 10.82 7.68 14.98; Si15 8.44 11.54 14.91; Si16 10.83 11.54 14.98; Si23 7.79 5.75 13.76; Si27 7.77 9.60 13.79; Si31 7.79 13.47 13.76; Ge159 8.05 11.34 18.78; Cl160 9.08 9.63 18.07; Cl161 7.86 11.20 20.88; Cl162 9.12 13.10 18.30; Cl163 6.12 11.41 17.91", "the saddle": "Si11 8.45 7.67 14.89; Si12 10.84 7.68 14.97; Si15 8.51 11.53 14.93; Si16 10.91 11.53 14.97; Si23 7.79 5.74 13.75; Si27 7.77 9.61 13.80; Si31 7.79 13.46 13.80; Ge159 8.04 11.38 17.85; Cl160 9.22 9.57 17.70; Cl161 7.55 11.32 19.95; Cl162 9.18 13.22 17.80; Cl163 6.02 11.37 17.05", "the path's end": "Si11 8.39 7.64 14.96; Si12 10.80 7.68 15.01; Si15 8.48 11.52 14.93; Si16 10.88 11.54 14.96; Si23 7.80 5.74 13.72; Si27 7.79 9.59 13.77; Si31 7.79 13.48 13.79; Ge159 8.03 11.43 17.28; Cl160 7.48 7.49 16.82; Cl161 9.38 10.07 18.26; Cl162 8.40 13.33 18.24; Cl163 6.03 10.86 17.84"}, "notes_on_the_results": {"doubts": ["Another proposed path, which might be lower, came to nothing in DFT. The path has a hump, at which no saddle was found."]}, "run_times": ["relaxations with the learned potential PET-MAD and D3(BJ) (158 atoms): 51 s on 8 vCPUs (AMD EPYC).", "r²SCAN+rVV10 relaxation in our DFT code, with the learned potential PET-MAD choosing the steps, 7 runs (158 to 163 atoms): 43 to 391 s each on 16 vCPUs (AMD EPYC, Intel Xeon).", "r²SCAN+rVV10 single point in our DFT code, with a search for lower electronic states, 10 runs (158 to 163 atoms): 191 to 521 s each on 16 vCPUs (AMD EPYC, Intel Xeon).", "search for the step's paths with the learned potential PET-MAD and D3(BJ) (163 atoms): 1,302 s on 16 vCPUs (Intel Xeon).", "r²SCAN+rVV10 relaxation of a molecule in our DFT code, with the learned potential PET-MAD choosing the steps (5 atoms): 18 s on 8 vCPUs (AMD EPYC).", "r²SCAN+rVV10 single point of a molecule in our DFT code, with a search for lower electronic states (5 atoms): 20 s on 8 vCPUs (AMD EPYC).", "r²SCAN+rVV10 search for saddles and their ends in our DFT code, with the learned potential PET-MAD choosing the steps (163 atoms): 6,377 s on 16 vCPUs (AMD EPYC).", "rev-vdW-DF2 single point of a molecule in our DFT code, with a search for lower electronic states (5 atoms): 14 s on 8 vCPUs (AMD EPYC).", "RPBE single point of a molecule in our DFT code, with a search for lower electronic states (5 atoms): 8 s on 8 vCPUs (AMD EPYC).", "HSE06-D3(BJ) single point of a molecule in our DFT code, with a search for lower electronic states (5 atoms): 18 s on 8 vCPUs (AMD EPYC).", "rev-vdW-DF2 single point in our DFT code, with a search for lower electronic states (158 atoms): 150 s on 16 vCPUs (AMD EPYC).", "RPBE single point in our DFT code, with a search for lower electronic states (158 atoms): 111 s on 16 vCPUs (AMD EPYC).", "HSE06-D3(BJ) single point in our DFT code, with a search for lower electronic states (158 atoms): 21 s on one H200.", "rev-vdW-DF2 single points on 3 structures in our DFT code, with a search for lower electronic states (163 atoms): 565 s on 16 vCPUs (AMD EPYC).", "RPBE single points on 3 structures in our DFT code, with a search for lower electronic states (163 atoms): 1,101 s on 16 vCPUs (Intel Xeon).", "HSE06-D3(BJ) single points on 3 structures in our DFT code, with a search for lower electronic states (163 atoms): 87 s on one H100.", "r²SCAN+rVV10 force constants by finite differences in our DFT code, 4 runs (158 to 163 atoms): 1,741 to 11,680 s each on 16 vCPUs (AMD EPYC, Intel Xeon, Intel Xeon 6975P-C).", "r²SCAN+rVV10 force constants by finite differences in our DFT code (5 atoms): 67 s on 8 vCPUs (AMD EPYC)."]}